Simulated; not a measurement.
{"formula": "AgCuS", "space_group": "Pnma", "property": "point defect", "of": {"defect": "N on S's site"}, "method": {"name": "HSE06 supercell at one k-point, with the atoms held where r²SCAN left them after a search in PBEsol, and corrected for its size", "program": "VASP 6.6.1, with our DFT code for the band gap and the permittivities, and pydefect 0.10.1 for the correction"}, "notes": ["Charges from +1 to −1 were calculated, in a supercell of 48 atoms whose images lie 10.3 Å apart. There, at one mean-value k-point, away from Γ, VASP relaxed nine defect structures with PBEsol, and then, with r²SCAN, the best at each charge that the defect held. A relaxation stops, often at its first step in the second functional, once it is predicted to gain under 4 meV more in the first or 8 meV in the second, and that gain is counted. One that runs out of steps may have up to 50 meV left. The size correction (after Kumagai and Oba) uses a static permittivity of 12 to 22 by axis.", "Only the nearest neighbours are listed, so longer bonds may be left out.", "The remaining notes are on the crystal's structure and ground state.", "A measured crystal that otherwise matches it is reported with a distortion to a lower symmetry, which the calculated one lacks.", "r²SCAN puts Cu's and Ag's filled d levels too high, so such a compound's gap is typically 0.6 to 1.1 eV too narrow, and can close."], "caution": "Some of these results are doubtful; see the notes after them.", "structure": {"cell": {"a": 8.156, "b": 3.98, "c": 6.577}, "sites": [["Ag", "4c", 0.0127, 0.25, 0.1787], ["Cu", "4c", 0.24, 0.25, 0.8015], ["S", "4c", 0.2268, 0.25, 0.4519]], "relaxed_in": "r²SCAN", "starting_structure": "a measured one from the Crystallography Open Database"}, "values": {"host_band_gap_eV": 1.22, "stable_charges": [0, -1], "transition_levels": [{"charges": "0/-1", "above_valence_band_eV": null, "below_conduction_band_eV": null}]}, "ground_state": {"method": "r²SCAN", "program": "our DFT code", "energy_above_hull_meV_per_atom": 17, "magnetic_order": "none"}, "notes_on_the_results": {"notes": ["VASP then ran HSE06 on two of the defect's structures and on the perfect cell, with the atoms held. Those are the states that were stable in r²SCAN or might become so, and the hybrid hasn't tested any other charge. The valence-band top is the perfect cell's highest level, moved by r²SCAN's step from its k-point to the true top, and the gap of 1.2 eV is HSE06's by our DFT code.", "A carrier that is widely spread in r²SCAN isn't shown to be localised in the hybrid. In so small a cell its exchange with itself and the size correction then make its level too deep, so that isn't settled. In our tests such acceptors came out 0.15 to 0.35 eV deeper than measured.", "As the Fermi level rises through the gap, the defect's charge goes from 0 to −1. (0/−1) isn't settled, and came out 0.19 eV above the valence-band top and 1.03 eV below the conduction-band bottom. No positive state was found to be stable in the gap.", "Counting from the valence-band top, the study from r²SCAN's energies, in the same gap, has (0/−1) shallow, about 0.033 eV from the valence-band top by a hydrogen-like model.", "At a charge of −1, it has 3 Cu at 1.88 to 1.92 Å and 2 Ag at 2.18 to 2.22 Å, where S had 3 Cu at 2.24 to 2.30 Å and 2 Ag at 2.50 Å, and lies 0.3 Å off the site. At a charge of 0, with one unpaired electron and 66% of the atoms' spin on three Cu and one N, it has 3 Cu at 1.89 Å and 2 Ag at 2.19 to 2.24 Å, where S had 3 Cu at 2.24 to 2.30 Å and 2 Ag at 2.50 Å, and lies 0.3 Å off the site, and one Cu atom has moved 0.7 Å towards the defect's site.", "At a charge of +1 at least one starting structure didn't settle, or rearranged the whole cell, and is left out.", "The remaining notes are on the crystal's structure and ground state.", "The crystal's relaxation began in space group Pmc2_1 with 12 atoms in the primitive cell, and ended within 0.03 Å of the higher symmetry of space group Pnma."], "on_the_method": {"known_error": "Only two deep acceptors' levels were checked, which were 0.06 and 0.13 eV deeper than measured."}}, "run_times": {"this_property": ["Our DFT code, r²SCAN single point (12 atoms, 54 k-points): 10 s on 4 vCPUs (AMD EPYC).", "Our DFT code, HSE06 single point with band energies (12 atoms, 72 k-points, bands at 2 k-points): 2.3 min on 16 vCPUs (AMD EPYC).", "Our DFT code, r²SCAN single point with band energies (12 atoms, 108 k-points, bands at 4 k-points): 13 s on 4 vCPUs (AMD EPYC).", "Our DFT code, r²SCAN DFPT Γ-point phonons, permittivity and Born charges with their ground state (12 atoms, 200 k-points, further k-points of its own for the field's response): 2.1 min on 16 vCPUs (AMD EPYC).", "pydefect, finite-size charge corrections, 9 runs: 2 to 4 s each on 4 vCPUs, summing to 31 s.", "Its runs, timed or not, include those on the perfect crystal, and the semilocal search for the defect's structures."]}}